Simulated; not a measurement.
{"formula": "Ag3SbF12", "space_group": "P-1", "property": "electronic permittivity and Born charges", "method": {"name": "HSE06 perturbation theory, with the ions held, on the structure from r²SCAN, in its magnetic order", "program": "dft", "known_error": "In our tests of HSE06 on 15 magnetic insulators, beside four in which it gave no value or didn't finish, the electronic permittivity was typically 6% from the measured one, and no crystal's mean error was much over 10%, except in two compounds of Eu, whose values were 20 and 51% too high, but no tested crystal had a moment on a 4d or 5d metal."}, "notes": ["The indices and the reflectance, at normal incidence, hold well below the gap and above the vibrations, and the polarisability is by Clausius and Mossotti's relation. A single permittivity is a mean over directions, and the single index and the reflectance follow from the mean electronic permittivity. The principal indices are listed lowest first, and the birefringence is their spread.", "Tensors have x along a and y in the plane of a and b, and a Born tensor is that of the atom at its site's listed position, with a row for each direction of the field. An element's sites are numbered in the structure's order.", "The structure's stability wasn't tested in HSE06.", "The values leave out spin–orbit coupling.", "The remaining notes are on the crystal's structure and ground state.", "r²SCAN can choose the wrong magnetic order, or give one to a crystal that really has none."], "caution": "Some of these results are doubtful; see the notes after them.", "structure": {"cell": {"a": 5.321, "b": 5.751, "c": 7.857, "alpha": 80.23, "beta": 84.71, "gamma": 87.17}, "sites": [["Ag", "1a", 0, 0, 0], ["Ag", "1b", 0, 0, 0.5], ["Ag", "1e", 0.5, 0.5, 0], ["Sb", "1h", 0.5, 0.5, 0.5], ["F", "2i", 0.1045, 0.0048, 0.7432], ["F", "2i", 0.186, 0.6654, 0.0718], ["F", "2i", 0.2332, 0.3583, 0.414], ["F", "2i", 0.336, 0.2019, 0.0571], ["F", "2i", 0.2991, 0.5129, 0.708], ["F", "2i", 0.3686, 0.8062, 0.4087]], "relaxed_in": "r²SCAN", "starting_structure": "a guess, made by putting other elements into another crystal's structure, and relaxing or resizing it with learned potentials"}, "values": {"electronic_permittivity": 3.61, "refractive_index": 1.9, "principal_refractive_indices": [1.758, 1.801, 2.124], "birefringence": 0.366, "reflectance_below_the_gap": 0.097, "electronic_polarisability_Å3_per_formula_unit": 26.2, "electronic_permittivity_tensor": [[3.13, 0.09, 0.19], [0.09, 3.36, 0.37], [0.19, 0.37, 4.35]], "born_charges_e": [{"site": "Ag1", "mean": 2.86, "tensor": [[2.19, -0.34, 0.26], [-0.4, 2.79, 0.13], [-0.07, 0.3, 3.58]]}, {"site": "Ag2", "mean": 2.69, "tensor": [[2.22, 0.1, 0.08], [0.08, 2.13, 0.39], [1.28, 0.54, 3.72]]}, {"site": "Ag3", "mean": 2.51, "tensor": [[2.73, 0.41, -0.87], [-0.76, 3.04, 0.15], [-0.12, -0.04, 1.77]]}, {"site": "Sb", "mean": 4.15, "tensor": [[4.22, -0.23, 0.21], [0.11, 4.42, -0.03], [-0.05, 0.15, 3.82]]}, {"site": "F1", "mean": -1.39, "tensor": [[-0.63, -0.06, -0.21], [-0.15, -0.58, -0.4], [-0.65, -0.47, -2.98]]}, {"site": "F2", "mean": -1.04, "tensor": [[-1.4, 0.83, 0.16], [1.06, -1.19, -0.27], [0.08, -0.06, -0.53]]}, {"site": "F3", "mean": -0.94, "tensor": [[-1.16, -0.43, -0.08], [-0.46, -1.02, -0.02], [-0.08, -0.07, -0.63]]}, {"site": "F4", "mean": -0.91, "tensor": [[-0.75, -0.86, 0.19], [-0.45, -1.44, 0.35], [0.03, 0.15, -0.55]]}, {"site": "F5", "mean": -0.86, "tensor": [[-0.78, 0.08, 0.1], [0.04, -0.65, -0.11], [0.08, -0.12, -1.17]]}, {"site": "F6", "mean": -0.95, "tensor": [[-0.97, 0.47, 0], [0.44, -1.32, 0.13], [0.01, 0.09, -0.58]]}]}, "ground_state": {"method": "r²SCAN", "program": "dft", "energy_above_hull_meV_per_atom": 2, "magnetic_order": "ferrimagnetic"}, "notes_on_the_results": {"notes": ["Where the gap without exact exchange is narrow or closed, as it is here, HSE06's electronic permittivity can be far off.", "The remaining notes are on the crystal's structure and ground state.", "Its opposed Ag moments are equal, as in an antiferromagnet, and it counts as ferrimagnetic only because no symmetry relates their sites.", "Without a U, the gap in r²SCAN of a compound with moments on an open d shell can be several times too narrow."]}, "run_times": {"this_property": ["HSE06 single point (16 atoms, 36 k-points, spin-polarised): 44 s on 16 vCPUs (AMD EPYC).", "HSE06 DFPT permittivity and Born charges with their ground state (16 atoms, 36 k-points, further k-points of its own for the field's response, spin-polarised): 24 min on 32 vCPUs (AMD EPYC).", "Together these used 13 vCPU-hours."]}}